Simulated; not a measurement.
{"formula": "C6H2Cl3NO2", "space_group": "P-1", "property": "effective masses", "method": {"name": "r²SCAN+rVV10 without spin–orbit coupling or phonons, as the bare bands' conductivity masses, averaged over each edge's carriers at 300 K", "program": "The DFT code and BoltzTraP2 26.3.1"}, "notes": ["A carrier's mass is the harmonic mean over directions.", "The distance to the next band is the least at one k-point, among the states within 0.1 eV of the edge.", "A density-of-states mass gives the effective density of states at 300 K, and can lie under the conductivity mass where a band isn't parabolic.", "Values are capped at 50 mₑ. A heavier mass is only rough, and the interpolation's noise can make it far too light.", "Coordinates of k are in the reciprocal axes of the conventional cell.", "The remaining notes are on the crystal's structure and ground state.", "In a crystal of molecules, the gap in r²SCAN+rVV10 was typically 35 to 45% narrower than by G₀W₀ in our tests."], "caution": "Some of these results are doubtful; see the notes after them.", "values": {"electron_mass_mₑ": 23, "electron_masses_by_direction_mₑ": {"at 12° from [111]": 12, "at 23° from [11−1]": 24, "at 29° from [1−10]": "over 50"}, "electron_density_of_states_mass_mₑ": 13, "effective_density_of_conduction_states_at_300_K_per_cm3": 1.2e+21, "conduction_bottom_at": "near k = (0.17, −0.23, 0)", "distance_to_the_next_conduction_band_eV": 0.02, "hole_mass_mₑ": 5.1, "hole_masses_by_direction_mₑ": {"along b": 2.0, "at 7° from a": 12, "normal to the ab plane": "over 50"}, "hole_density_of_states_mass_mₑ": 5.4, "effective_density_of_valence_states_at_300_K_per_cm3": 3.1e+20, "valence_top_at": "zone-boundary point k = (0, 0.5, 0)", "distance_to_the_next_valence_band_eV": 0.01}, "structure": {"cell": {"a": 7.329, "b": 7.666, "c": 14.233, "alpha": 84.88, "beta": 78.54, "gamma": 82.37}, "sites": [["C", "2i", 0.0286, 0.2492, 0.4891], ["C", "2i", 0.0709, 0.5305, 0.6613], ["C", "2i", 0.1146, 0.3984, 0.3319], ["C", "2i", 0.1636, 0.2889, 0.4081], ["C", "2i", 0.1585, 0.6776, 0.5079], ["C", "2i", 0.209, 0.5664, 0.5829], ["C", "2i", 0.2029, 0.0606, 0.9405], ["C", "2i", 0.2213, 0.1027, 0.0306], ["C", "2i", 0.2551, 0.8874, 0.9165], ["C", "2i", 0.291, 0.9745, 0.0954], ["C", "2i", 0.326, 0.7567, 0.9777], ["C", "2i", 0.3447, 0.8016, 0.067], ["H", "2i", 0.1494, 0.1599, 0.8906], ["H", "2i", 0.2185, 0.4301, 0.2696], ["H", "2i", 0.3522, 0.5077, 0.5806], ["H", "2i", 0.3666, 0.6236, 0.9558], ["O", "2i", 0.0033, 0.3842, 0.8105], ["O", "2i", 0.155, 0.9502, 0.7723], ["O", "2i", 0.2823, 0.33, 0.7262], ["O", "2i", 0.2992, 0.6901, 0.7985], ["N", "2i", 0.1233, 0.4066, 0.7383], ["N", "2i", 0.2353, 0.8393, 0.8221], ["Cl", "2i", 0.0898, 0.1158, 0.5831], ["Cl", "2i", 0.1552, 0.3161, 0.0631], ["Cl", "2i", 0.3129, 0.0271, 0.2061], ["Cl", "2i", 0.3285, 0.7225, 0.4101], ["Cl", "2i", 0.3947, 0.2051, 0.4027], ["Cl", "2i", 0.4429, 0.6442, 0.1414]], "relaxed_in": "r²SCAN+rVV10", "starting_structure": "a measured one from the Crystallography Open Database"}, "ground_state": {"method": "r²SCAN+rVV10", "program": "dft", "energy_above_hull_meV_per_atom": 405, "magnetic_order": "none"}, "notes_on_the_results": {"notes": ["Electrons, whose edge lies at a point near k = (0.17, −0.23, 0): 12.4 mₑ at 12° from [111], 23.8 at 23° from [11−1] and 150 at 29° from [1−10], with a harmonic mean of 23.3. Their density-of-states mass, with all bands and valleys, is 13.1 mₑ. At the edge's own wavevector, the next band lies 0.14 eV higher. Among the states within 0.1 eV of the edge, that vertical distance falls to about 0.02 eV.", "Holes, whose edge lies at the zone-boundary point k = (0, 0.5, 0): 2.00 mₑ along b, 12.2 at 7° from a and over 270 normal to the ab plane, with a harmonic mean of 5.13. Their density-of-states mass, with all bands and valleys, is 5.36 mₑ. At the edge's own wavevector, the next band lies 0.15 eV lower. Among the states within 0.1 eV of the edge, that vertical distance falls to about 0.01 eV.", "HSE06 puts the conduction bottom at Γ, so the electrons' masses may differ from these.", "The remaining notes are on the crystal's structure and ground state.", "Its volume ends 6% smaller than in the measured structure from which it began. The calculation leaves out thermal and zero-point expansion."], "on_the_method": {"known_error": "We have no test on crystals of molecules or on bands as narrow as its electrons' and holes', whose masses depend strongly on the functional, and whose real carriers often hop as small polarons."}}, "run_times": {"this_property": ["r²SCAN+rVV10 single point with band energies, 6 runs (56 atoms, 18 k-points): from 22 s (bands at 1 k-point) to 2.9 min (bands at 320 k-points) on 16 vCPUs, summing to 8.5 min.", "BoltzTraP2, band interpolation and Boltzmann transport (56 atoms, 11 bands, 341 irreducible k-points): 6 s on 4 vCPUs (Intel Xeon).", "Together these used 2.3 vCPU-hours."]}}